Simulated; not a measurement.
{"formula": "Na3AcNp2Te6", "space_group": "C2/m", "property": "relaxed structure and formation energy", "method": {"name": "r²SCAN+rVV10", "program": "dft", "known_error": "On compounds of Pa to Cm in our tests, with or without rVV10, it missed over 50 measured formation enthalpies by 0.07 to 0.08 eV per atom and 147 volumes by 2.2% on average."}, "notes": ["A learned potential took the relaxation's first steps, and DFT finished it. No distortion of lower symmetry was looked for, except any that an order of spins or orbitals brings, so the crystal may be unstable against one.", "The values with spin–orbit coupling rest on a further run, with no atom moved and the spins started along c. All the others leave it out. With Pa to Cm we haven't tested the coupling's effect on the formation energy against measurement, and it can differ much between functionals and between programs.", "The hull is built from a list of measured and predicted phases of these elements, in the same method. Most of those were relaxed by a learned potential and then loosely by DFT, which in a few left the potential's cell as it was.", "In our tests the cohesive energies of Th to Cm missed by up to 1 eV per atom.", "A label such as Na1 counts that element's sites, in the structure's order.", "The formation energy is relative to bcc Na, fcc Ac, α-Np and trigonal Te.", "Our list of phases has no other structure of this formula, so none was compared.", "A partly filled 5f shell has several states in r²SCAN, and a calculation can end in one that is up to 0.1 eV per atom above the lowest, with another gap and another ranking of the magnetic orders.", "The moments on neptunium are the spins alone, without the orbital moment, which opposes the spin and is usually as large or larger. The real moments on neptunium, and their order, may be quite different, or they may vanish.", "Actinium and neptunium have no stable isotopes, so this crystal is radioactive.", "With moments on an open 5f shell, the gap in r²SCAN+rVV10 was typically one to two thirds of HSE06's in our tests, both without spin–orbit coupling, which may narrow them.", "With spin–orbit coupling a gap in r²SCAN+rVV10 is usually too narrow, so it needn't be nearer the real one than the gap without.", "r²SCAN+rVV10 can choose the wrong magnetic order, or give one to a crystal that really has none."], "caution": "Some of these results are doubtful; see the notes after them.", "structure": {"cell": {"a": 7.953, "b": 13.807, "c": 7.882, "beta": 109.81}, "sites": [["Na", "2a", 0, 0, 0], ["Na", "4g", 0, 0.3364, 0], ["Ac", "2d", 0, 0.5, 0.5], ["Np", "4h", 0, 0.1672, 0.5], ["Te", "4i", 0.236, 0, 0.7456], ["Te", "8j", 0.2452, 0.1726, 0.2548]], "relaxed_in": "r²SCAN+rVV10", "before_relaxation": {"source": "a calculated one from the Alexandria database", "space_group": "C2/m", "cell": {"a": 7.956, "b": 13.778, "c": 7.977, "beta": 109.57}, "sites": [["Na", "2a", 0, 0, 0], ["Na", "4g", 0, 0.3371, 0], ["Ac", "2d", 0, 0.5, 0.5], ["Np", "4h", 0, 0.1671, 0.5], ["Te", "4i", 0.2314, 0, 0.7401], ["Te", "8j", 0.2453, 0.1744, 0.2608]]}}, "values": {"formation_energy_eV_per_atom": -1.439, "energy_above_hull_meV_per_atom": 3, "cohesive_energy_eV_per_atom": 4.11, "band_gap_eV": 0.85, "gap_is_direct": false, "least_direct_gap_eV": 1.18, "density_g_per_cm3": 6.26, "volume_Å3_per_atom": 33.93, "magnetic_order": "ferromagnetic", "kind_of_order_is_decided_in_this_method": false, "net_moment_μB_per_formula_unit": 8.0, "formation_energy_with_spin_orbit_eV_per_atom": -1.398, "band_gap_with_spin_orbit_eV": 0.55, "dimensions_of_bonding": 3, "is_polar": false, "nearest_neighbours_Å": {"Na–Te": 3.18, "Np–Te": 3.18, "Ac–Te": 3.3}, "neighbours": {"Na1": "6 Te (2 at 3.18 and 4 at 3.30 Å) [NaTe₆ octahedron]", "Na2": "6 Te (2 at 3.21, 2 at 3.27 and 2 at 3.30 Å) [NaTe₆ octahedron]", "Ac": "6 Te at 3.30 Å [AcTe₆ octahedron]", "Np": "6 Te at 3.18 Å [NpTe₆ octahedron]", "Te1": "3 Na (1 at 3.18 and 2 at 3.27 Å), 2 Np at 3.18 Å and 1 Ac at 3.30 Å", "Te2": "2 Np at 3.18 Å, 3 Na (1 at 3.21 and 2 at 3.30 Å) and 1 Ac at 3.30 Å"}, "lowest_mixture_of_other_formulas": [{"formula": "NaNpTe2", "space_group": "R-3m", "share_of_atoms": 0.667, "formation_energy_eV_per_atom": -1.338, "structure_is_from": "Alexandria"}, {"formula": "NaAcTe2", "space_group": "R-3m", "share_of_atoms": 0.333, "formation_energy_eV_per_atom": -1.651, "structure_is_by_analogy": true}], "energy_above_that_mixture_meV_per_atom": 3}, "notes_on_the_results": {"notes": ["Through its 6 Te, each Na shares edges with 6 Na, 2 Ac and 4 Np, and corners with 2 Ac and 4 Np. Through its 6 Te, Ac shares edges with 6 Na and 6 Np, and corners with 6 Na. Through its 6 Te, Np shares edges with 6 Na, 3 Ac and 3 Np, and corners with 6 Na.", "The magnetic order is undecided, since the states that were compared may fill their orbitals differently.", "The band gap is indirect, from Γ to the zone-boundary point k = (0, 1, 0). Both edges of the gap belong to the majority spin. The least direct gap within one spin lies at the zone-boundary point k = (0, 1, 0). Here k is in the reciprocal axes of the conventional cell."]}, "run_times": {"relaxation_and_ground_state": ["The learned potential PET-OMat, first guess at the structure, which DFT may not use (12 atoms): 8 s on 4 vCPUs (AMD EPYC).", "r²SCAN+rVV10 single point (12 atoms, 3×3×3 k-mesh, spin-polarised): 2.4 min on 4 vCPUs (Intel Xeon).", "r²SCAN+rVV10 single point, 13 runs (spin-polarised): from 15 s (12 atoms, 40 k-points, light settings) to 18 min (12 atoms, 128 k-points) on 16 vCPUs, summing to 44 min.", "r²SCAN+rVV10 single point, 3 runs (24 atoms, 48 k-points, spin-polarised): 7.7 to 15 min each on 32 vCPUs (Intel Xeon), summing to 33 min.", "r²SCAN+rVV10 relaxation, with its SCF unconverged, 2 runs (spin-polarised): 5.1 min (12 atoms, 60 k-points) and 10 min (24 atoms, 12 k-points) on 16 vCPUs (Intel Xeon).", "r²SCAN+rVV10 relaxation, 2 runs (spin-polarised): 14 min (24 atoms, 12 k-points, 2 steps) and 20 min (12 atoms, 60 k-points, 6 steps) on 16 vCPUs (Intel Xeon).", "r²SCAN+rVV10 single point, with its SCF unconverged (24 atoms, 48 k-points, spin-polarised): 6.7 min on 16 vCPUs (AMD EPYC).", "r²SCAN+rVV10 single point with band energies, 4 runs (12 atoms, spin-polarised): from 3.1 min to 7.5 min (both of those: 96 k-points, bands at 94 k-points) on 16 vCPUs, summing to 23 min.", "r²SCAN+rVV10+SOC single point with band energies, 2 runs (12 atoms, 36 k-points): 6.0 min (bands at 14 k-points) and 15 min (with a search for the band edges over many further k-points) on 16 vCPUs (Intel Xeon).", "Together these used 56 vCPU-hours."]}}